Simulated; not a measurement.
{"formula": "CsAu", "space_group": "Cmcm", "property": "relaxed structure and formation energy", "method": {"name": "r²SCAN", "program": "our DFT code", "known_error": "On alloys and other crystals with few anions or none in our tests, it missed measured formation enthalpies by 0.05 eV per atom and volumes by 1.5% on average. Its competing phases and elements may have used any of our builds. Put on one zero, their energies agreed within 0.13 meV per atom in nine of ten, but about one magnetic run in fifty ended in another state."}, "notes": ["A learned potential took the relaxation's first steps, and DFT finished it. No distortion of lower symmetry was looked for, except any that an order of spins or orbitals brings, so the crystal may be unstable against one.", "The values with spin–orbit coupling rest on a further run, with no atom moved. All the others leave it out. In our tests on six compounds, our DFT code and VASP differed by 0.01 eV per atom on average in the coupling's effect on the formation energy.", "The hull is built from a list of measured and predicted phases of these elements, in the same method. Most of those were relaxed by a learned potential and then loosely by DFT, which in a few left the potential's cell as it was.", "In our tests the cohesive energies of 22 transition metals missed by 0.4 eV per atom on average, and a compound carries its elements' errors in proportion.", "The formation energy is relative to bcc Cs and fcc Au.", "In an intermetallic compound, boride, carbide or silicide of a transition metal, the gap in r²SCAN can be too wide as well as too narrow."], "caution": "Some of these results are doubtful; see the notes after them.", "values": {"formation_energy_eV_per_atom": -0.367, "energy_above_hull_meV_per_atom": 0, "cohesive_energy_eV_per_atom": 2.42, "band_gap_eV": 0.42, "gap_is_direct": false, "least_direct_gap_eV": 0.46, "density_g_per_cm3": 6.83, "volume_Å3_per_atom": 40.13, "magnetic_order": "none", "formation_energy_with_spin_orbit_eV_per_atom": -0.327, "band_gap_with_spin_orbit_eV": 0.42, "least_direct_gap_with_spin_orbit_eV": 0.49, "dimensions_of_bonding": 3, "is_polar": false, "nearest_neighbours_Å": {"Au–Au": 2.94, "Cs–Au": 3.6}, "neighbours": {"Cs": "7 Au (2 at 3.60, 4 at 3.70 and 1 at 3.79 Å) and 6 Cs (2 at 4.37 and 4 at 4.50 Å)", "Au": "2 Au at 2.94 Å (117° apart) and 7 Cs (2 at 3.60, 4 at 3.70 and 1 at 3.79 Å)"}, "lowest_mixture_of_other_formulas": [{"formula": "Cs5Au6", "space_group": "Cmmm", "share_of_atoms": 0.55, "formation_energy_eV_per_atom": -0.338, "structure_is_from": "Alexandria"}, {"formula": "Cs5Au4", "space_group": "Pnma", "share_of_atoms": 0.45, "formation_energy_eV_per_atom": -0.335, "structure_is_by_analogy": true}], "energy_above_that_mixture_meV_per_atom": -30}, "measured": ["Measured on CsAu (CsCl type, Pm-3m): density 7.065 g/cm³.", "Measured on CsAu (Pm-3m): optical gap 2.5 eV (strong excitonic absorption threshold, weaker absorption at lower energies, optical absorption).", "Measured on CsAu (CsCl type, Pm-3m): optical gap 2.6 eV (298 K).", "Measured on CsAu (Pm-3m): volume 38.60 Å³/atom (293 K, diffraction)."], "structure": {"cell": {"a": 5.053, "b": 12.71, "c": 4.998}, "sites": [["Cs", "4c", 0, 0.1411, 0.25], ["Au", "4c", 0, 0.4392, 0.25]], "relaxed_in": "r²SCAN", "before_relaxation": {"source": "a calculated one from the Alexandria database", "space_group": "Cmcm", "cell": {"a": 5.085, "b": 12.89, "c": 5.11}, "sites": [["Cs", "4c", 0, 0.14, 0.25], ["Au", "4c", 0, 0.4369, 0.25]]}}, "notes_on_the_results": {"notes": ["With a gap as narrow as this crystal's, r²SCAN can put the wrong valley lowest, as it does in Ge.", "Another structure of this formula, a measured one (COD 1517937) in space group Pm-3m, lies 7 meV per atom above the crystal.", "The relaxed crystal is itself among the listed phases, one from Alexandria.", "No moments survive from a start with parallel spins.", "The band gap is indirect, from a point near k = (0.5, 0, 0) to a point near k = (0.43, 0, 0). At their nearest, the two edges' k-points lie 0.08 Å⁻¹ apart. The least direct gap lies at a point near k = (0.45, 0, 0). Here k is in the reciprocal axes of the conventional cell."]}, "run_times": {"relaxation_and_ground_state": ["The learned potential PET-MAD, first guess at the structure, which DFT may not use (4 atoms): 13 s on 4 vCPUs (AMD EPYC).", "Our DFT code, r²SCAN single point, 3 runs (4 atoms): from 6 s (72 k-points) to 13 s (256 k-points) on 4 vCPUs (Intel Xeon), summing to 28 s.", "Our DFT code, r²SCAN relaxation, 2 runs (4 atoms): 14 s (120 k-points, 5 steps) and 22 s (256 k-points, 4 steps) on 4 vCPUs (Intel Xeon).", "Our DFT code, r²SCAN single point with band energies, 3 runs (4 atoms, 160 k-points): from 10 s (bands at 6 k-points) to 18 s (bands at 166 k-points) on 4 vCPUs (Intel Xeon), summing to 39 s.", "Our DFT code, r²SCAN+SOC single point with band energies (4 atoms, 72 k-points, bands at 14 k-points): 14 s on 4 vCPUs (Intel Xeon).", "Together these used 8.7 vCPU-minutes."]}}